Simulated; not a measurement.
{"formula": "Ca4Co3C5", "space_group": "P-1", "property": "band gap and magnetic moments under pressure", "method": {"name": "r²SCAN, from cells of slightly less and more volume with the shape and atoms relaxed, at 0 K", "program": "dft", "known_error": "In our tests of r²SCAN on nine mostly stiff crystals without moments, the gap's dE/d ln V was on average 1.0 eV from the measured one and its dE/dP 7 meV per GPa, though a soft crystal's error per GPa can be many times that, and those tests say nothing of a magnet's slopes."}, "notes": ["The remaining notes are on the crystal's structure and ground state.", "r²SCAN puts the magnetic metals Cr, Fe and Co too low in energy beside many of their compounds, so one that has been made can seem unstable, most of all where that element is among its competing phases.", "In an intermetallic compound, boride, carbide or silicide of a transition metal, the gap in r²SCAN can be too wide as well as too narrow.", "r²SCAN can choose the wrong magnetic order, or give one to a crystal that really has none."], "caution": "Some of these results are doubtful; see the notes after them.", "values": {"gap_slope_with_pressure_meV_per_GPa": 4.3, "gap_slope_with_log_volume_eV": -0.34, "least_direct_gap_slope_with_log_volume_eV": 0.1, "log_moment_slope_with_log_volume": 1.2, "hydrostatic_bulk_modulus_GPa": 80.3}, "structure": {"cell": {"a": 3.724, "b": 5.867, "c": 9.431, "alpha": 97.84, "beta": 99.41, "gamma": 108.14}, "sites": [["Ca", "2i", 0.3122, 0.1978, 0.4026], ["Ca", "2i", 0.442, 0.6788, 0.165], ["Co", "1a", 0, 0, 0], ["Co", "2i", 0.2533, 0.7559, 0.8389], ["C", "1d", 0.5, 0, 0], ["C", "2i", 0.0664, 0.7339, 0.3878], ["C", "2i", 0.0773, 0.4856, 0.6916]], "relaxed_in": "r²SCAN", "starting_structure": "a calculated one, made by putting other elements into a structure from the Materials Project or the Crystallography Open Database and relaxing it with the learned potential PET-OMat"}, "ground_state": {"method": "r²SCAN", "program": "dft", "energy_above_hull_meV_per_atom": 60, "band_gap_eV": 0.36, "magnetic_order": "antiferromagnetic"}, "notes_on_the_results": {"notes": ["With 1% less and more volume (steps of 0.01 in ln V), and the shape and atoms relaxed, in the same magnetic order, the pressure changes by +0.82 and −0.78 GPa, which is a bulk modulus of 80.3 GPa. Each 1% of volume changes a by 0.33%, b by 0.27% and c by 0.42%, and the angles too.", "The r²SCAN gap changes by +3 meV when squeezed and by −3 meV when stretched, so dE/d ln V is −0.34 eV and dE/dP is 4.3 meV per GPa.", "The least direct gap changes by −1 meV when squeezed and by +1 meV when stretched, so its dE/d ln V is 0.10 eV and its dE/dP is −1.3 meV per GPa.", "The integral of the spin density's size, which is 0.43 μB per atom, changes by −1.21% when squeezed and by +1.18% when stretched, so d ln m/d ln V is 1.20.", "A slope of under 1 eV in the volume is within the method's error, so even its sign is unsure.", "The remaining notes are on the crystal's structure and ground state.", "The crystal's relaxation began in space group C2/m with 12 atoms in the primitive cell, and didn't keep that symmetry.", "Against the structure on which the magnetic orders were first compared, the lowest one's relaxation strains the crystal by up to 2.3% and shifts atoms by up to 0.17 Å."]}, "run_times": {"this_property": ["r²SCAN relaxation in a fixed cell, 9 runs (24 atoms, 112 k-points, spin-polarised): from 38 s (1 step) to 99 s (6 steps) on 16 vCPUs (AMD EPYC), summing to 10 min.", "r²SCAN single point with band energies, 3 runs (24 atoms, 112 k-points, spin-polarised): from 37 s (bands at 79 k-points) to 55 s (bands at 43 k-points) on 16 vCPUs (AMD EPYC), summing to 2.2 min.", "Together these used 3.3 vCPU-hours."]}}